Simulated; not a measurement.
{"formula": "EuLu2Se4", "space_group": "Pnma", "property": "orbital make-up of the electronic states", "method": {"name": "r²SCAN+rVV10, with Löwdin's projections of the states", "program": "our DFT code", "known_error": "In our tests on 61 crystals, our DFT code and VASP agreed within 0.05 eV on a centre and 1 point on a share nine times in ten, but another choice of orbitals often changes a share by 10 to 60% of itself, and typically moves a centre by 0.1 eV, or by 0.3 for an early metal's d and 0.7 for a metal's p."}, "notes": ["Our DFT code projects the states on free atoms' orbitals, made orthogonal by Löwdin's method, and our own script averages over energy, so counts and shares are approximate.", "A shell's centre is the mean energy of the middle 80% of its filled states, over all its element's atoms, and its marks are the means around their 10% and 90% points. Its count includes its share of the bonds, so a formally empty shell has one too.", "The shares of the highest filled and the lowest empty state are means over any states that are degenerate with them. Those within 0.3 eV can differ, since a flatter band nearby can outweigh that state.", "The rest of the states lies in shells that aren't named, such as most elements' outer s, or in no orbital, as between the atoms. Most metals' empty p shells aren't projected on, so their neighbours' counts and shares take in part of that weight.", "The d shells of Eu and Lu are wide enough to take in part of the neighbours' states, so their weight in the filled states can be too high.", "r²SCAN puts Lu's filled 4f levels too high, so their centre is too shallow.", "The remaining notes are on the crystal's structure and ground state.", "r²SCAN can make the volume of a compound of divalent Eu 5% too small.", "r²SCAN puts europium's filled 4f states too high, so the real gap may be much wider than r²SCAN's.", "r²SCAN+rVV10 can choose the wrong magnetic order, or give one to a crystal that really has none."], "caution": "The crystal's structure or ground state is in some doubt; see the notes after the results.", "values": {"filled_shells": {"Eu 5d": {"electrons_per_atom": 1.3, "centre_eV": null, "lower_mark_eV": null, "upper_mark_eV": -2.5}, "Eu 4f": {"electrons_per_atom": 6.9, "centre_eV": -0.07, "lower_mark_eV": -0.1, "upper_mark_eV": 0.0}, "Lu 5d": {"electrons_per_atom": 1.9, "centre_eV": null, "lower_mark_eV": null, "upper_mark_eV": -2.6}, "Lu 4f": {"electrons_per_atom": 14.0, "centre_eV": -5.8, "lower_mark_eV": -5.9, "upper_mark_eV": -5.7}, "Se 4p": {"electrons_per_atom": 4.7, "centre_eV": -3.64, "lower_mark_eV": -5.2, "upper_mark_eV": -2.3}}, "shares_within_0.3_eV_of_the_valence_band_top_percent": {"Eu 4f": 98, "Lu 5d": 1, "Se 4p": 1}, "shares_within_0.3_eV_of_the_conduction_band_bottom_percent": {"Lu 5d": 46, "Eu 5d": 28, "Eu 4f": 14, "Se 4p": 6, "the rest": 7}, "shares_of_the_highest_filled_state_percent": {"Eu 4f": 98, "Se 4p": 2}, "shares_of_the_lowest_empty_state_percent": {"Lu 5d": 40, "Eu 4f": 27, "Eu 5d": 23, "Se 4p": 3, "the rest": 7}}, "structure": {"cell": {"a": 12.312, "b": 4.025, "c": 14.564}, "sites": [["Eu", "4c", 0.2398, 0.25, 0.1667], ["Lu", "4c", 0.0601, 0.25, 0.3889], ["Lu", "4c", 0.0844, 0.25, 0.9033], ["Se", "4c", 0.093, 0.25, 0.5768], ["Se", "4c", 0.2957, 0.25, 0.8296], ["Se", "4c", 0.3708, 0.25, 0.5321], ["Se", "4c", 0.4712, 0.25, 0.2847]], "relaxed_in": "r²SCAN+rVV10", "starting_structure": "a calculated one from the Materials Project"}, "ground_state": {"method": "r²SCAN+rVV10", "program": "our DFT code", "energy_above_hull_meV_per_atom": 0, "magnetic_order": "antiferromagnetic", "kind_of_order_is_decided_in_this_method": false}, "notes_on_the_results": {"notes": ["Part of Eu 5d lies far down, among the s bands, which pull its lower mark down to −13.7 eV, and can pull its centre too, which comes out at −5.35 eV, so neither is given as a value.", "Part of Lu 5d lies far down, among the s bands, which pull its lower mark down to −13.6 eV, and can pull its centre too, which comes out at −5.00 eV, so neither is given as a value.", "Energies are from the valence-band top, and states are counted down to −12 eV, or −17 for Eu 5d, Lu 5d and Se 4p. A shell may have gaps between its marks, so its centre is a mean and needn't be a level. Weight in a distant band can pull a mark far out, and the centre too.", "These states are calculated without spin–orbit coupling, which would split Eu 4f, Lu 4f and Se 4p.", "The remaining notes are on the crystal's structure and ground state.", "The magnetic order is undecided, since the lowest states are too close to rank with confidence."]}, "run_times": {"this_property": ["Our DFT code, r²SCAN+rVV10 single point with density of states (28 atoms, 63 k-points, 280-point k-mesh for the density of states, spin-polarised): 18 min on 16 vCPUs (AMD EPYC)."]}}